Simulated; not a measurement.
{"formula": "Mn2Ni3P", "space_group": "R-3m", "property": "orbital make-up of the electronic states", "method": {"name": "r²SCAN, with Löwdin's projections of the states", "program": "our DFT code", "known_error": "In our tests on 61 crystals, our DFT code and VASP agreed within 0.05 eV on a centre and 1 point on a share nine times in ten, but another choice of orbitals often changes a share by 10 to 60% of itself, and typically moves a centre by 0.1 eV, or by 0.3 for an early metal's d and 0.7 for a metal's p."}, "notes": ["Our DFT code projects the states on free atoms' orbitals, made orthogonal by Löwdin's method, and our own script averages over energy, so counts and shares are approximate.", "A shell's centre is the mean energy of the middle 80% of its filled states, over all its element's atoms, and its marks are the means around their 10% and 90% points. Its count includes its share of the bonds, so a formally empty shell has one too.", "Energies are from the Fermi level, and states are counted down to −12 eV, or −17 for P 3p. A shell may have gaps between its marks, so its centre is a mean and needn't be a level. Weight in a distant band can pull a mark far out, and the centre too.", "Densities of states are of both spins, and are converged to about 5%, except beside narrow peaks and in dips. Those at the Fermi level are averaged over about 0.1 eV, so beside a steep edge they take in its tail.", "The rest of the states lies in shells that aren't named, such as most elements' outer s, or in no orbital, as between the atoms. Most metals' empty p shells aren't projected on, so their neighbours' counts and shares take in part of that weight.", "The remaining notes are on the crystal's structure and ground state.", "r²SCAN can give a metal moments that are too large, or that the real one lacks, and can choose the wrong order.", "r²SCAN's large moments on Mn made several metals' volumes over 5% too large in our tests."], "values": {"filled_shells": {"Mn 3d": {"electrons_per_atom": 5.5, "centre_eV": -3.16, "lower_mark_eV": -4.7, "upper_mark_eV": -1.2}, "Ni 3d": {"electrons_per_atom": 8.9, "centre_eV": -2.27, "lower_mark_eV": -4.3, "upper_mark_eV": -0.9}, "P 3p": {"electrons_per_atom": 3.9, "centre_eV": -5.8, "lower_mark_eV": -7.7, "upper_mark_eV": -1.9}}, "states_at_the_fermi_level_per_eV_per_atom": 0.6, "mean_states_per_eV_per_atom_in_ranges_from_the_fermi_level": {"−1.5 to 0 eV": 1.26, "−0.3 to 0 eV": 0.73, "0 to 0.3 eV": 0.38, "0 to 1.5 eV": 0.46}, "shares_at_the_fermi_level_percent": {"Ni 3d": 48, "Mn 3d": 22, "P 3p": 9, "the rest": 21}, "states_at_the_fermi_level_per_eV_per_atom_of_its_element": {"Mn 3d": 0.4, "Ni 3d": 0.58, "P 3p": 0.33}}, "structure": {"cell": {"a": 4.787, "c": 10.656}, "sites": [["Mn", "6c", 0, 0, 0.3759], ["Ni", "9d", 0.5, 0, 0.5], ["P", "3a", 0, 0, 0]], "relaxed_in": "r²SCAN", "starting_structure": "a calculated one from the Alexandria database"}, "ground_state": {"method": "r²SCAN", "program": "our DFT code", "energy_above_hull_meV_per_atom": 2, "magnetic_order": "antiferromagnetic"}, "notes_on_the_results": {"notes": ["Within 1.5 eV of the Fermi level the density of states, per eV and atom and averaged over about 0.1 eV, is highest (2.76) at −1.25 eV. It stays above half of that from −1.98 to −0.93 eV, which reaches beyond those 1.5 eV. Within 1.5 eV of the Fermi level it is lowest (0.24) at +0.55 eV."]}, "run_times": {"this_property": ["Our DFT code, r²SCAN single point with density of states (6 atoms, 9×9×9 k-mesh, 17×17×17 k-mesh for the density of states, spin-polarised): 30 s on 16 vCPUs (AMD EPYC)."]}}